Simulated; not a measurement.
{"property": "adsorption energy", "adsorbate": "NH", "adsorbate_name": "imidogen", "adsorbate_formula": "HN", "surface": "TiN(111), with a full layer of NH in the places of the next N", "series": ["Adsorption of NHx on TiN(111), with a full layer of NH in the places of the next N, changing the number of H"], "definition": "The energy of the slab with one adsorbate, less those of the relaxed clean slab and the free adsorbate, so that a negative one means binding. It has no zero-point, thermal or spin–orbit term.", "method": "Plane-wave PAW DFT, with a dipole correction and Gaussian smearing of 0.2 eV, extrapolated to none. r²SCAN+rVV10 relaxed the slabs at a cutoff of 570 eV with a shifted 2×2 mesh, and their energies are single points with a shifted 3×3 mesh. rev-vdW-DF2, vdW-DF2 and RPBE each relaxed the lowest structure and its references again, with no search of its own (so a looser form may be lower in it) and with the slab scaled to its own lattice, at 510 eV (570 for vdW-DF2). The free adsorbate is in a box, at Γ with 0.01 eV of smearing. The DFT code's cutoffs are the middle of a smooth edge, and its single points have its search for lower electronic states. The slab's runs have no spin, and that with the adsorbate was tested for a magnetic state.", "slab": "The slab was cut from the bulk crystal, with 7 atomic layers, of which 4 are Ti. The lowest 3 are held at the bulk's places. A held layer of O covers its back. Its cell has 48 Ti, 48 N, 12 H and 12 O, and one adsorbate on one side, which is 1.08 per nm².", "search": "The learned potential PET-MAD with D3 and another learned potential proposed poses from 208 starts and 24 further moves. DFT took a few steps in 5 trials, and went on to relax 1. The search was for the whole molecule, and didn't look for its reactions, whose products may lie much lower. Starts were put in contact, so a barrier may lie between the gas and a structure here.", "known_errors": "This sort of face wasn't checked against measurements. On others r²SCAN+rVV10 mostly bound small adsorbates too strongly, with mean errors of 23% for atoms, radicals and CO on bare metals, 31% for other molecules there and 41% on bare conducting compounds. Against the RPA on its own structures, on Cu, Ru, Mo and TiN, r²SCAN+rVV10 bound molecules more strongly by 0.42 eV on average (44%, in 38 cases), and atoms and radicals by 0.45 eV (12%, in 17). rev-vdW-DF2 did so by 21% and 13%. In 70 random cases, two searches that were at least as thorough as this one differed by over 0.05 eV in five (by up to 1.2 eV, or about 50%), and in a sixth only one of them found a minimum with the molecule whole. So a lower structure is missed in a few per cent or more. In 25 cases, 1.3 to 2 times the area moved the energy by 0.02 eV on average (1%), and 0.19 at most. On ten metallic faces two more held layers moved CO's and O's energies by 0.06 eV on average (2%), and by 0.13 at most.", "notes": ["The full, ordered layer is an idealised ending."], "adsorption_energy_eV": {"r²SCAN+rVV10": -2.83, "rev-vdW-DF2": -2.82, "vdW-DF2": -3.43, "RPBE": -2.78}, "agreement": "The 4 functionals agree on the sign. They span 0.65 eV, or 23% of r²SCAN+rVV10's value.", "in_r²SCAN+rVV10": {"geometry": {"about": "A bond here is a distance within 0.4 Å of the sum of two covalent radii, or 0.3 Å with H.", "binding": "Its N is bonded to 1 Ti of the surface. Within the slab 3 Ti–N bonds opened.", "bonds_to_the_surface": {"adsorbate N to surface Ti (which had 6 N among its neighbours)": {"ang": [1.71], "bond_index_ICOBI": [2.03]}}, "height_of_its_lowest_N_over_the_outermost_N_ang": 2.45, "its_most_changed_bonds_free_and_adsorbed_ang": {"N–H": [[1.04, 1.011]]}, "largest_move_in_the_slab_but_for_H_ang": {"Ti": 1.83}, "shortest_distance_to_its_periodic_images_ang": 10.35}, "parts_of_the_energy_eV": {"straining_the_slab": 3.13, "straining_the_adsorbate": 0.02, "joining_the_two_in_those_shapes": -5.98}, "rVV10's_term_within_the_whole_eV": 0.02, "bader_charges_e": {"net_on_the_adsorbate's_atoms": -0.97, "at_its_closest_bonds_before_and_after": {"adsorbate N": [-0.32, -1.33], "surface Ti (which had 6 N among its neighbours)": [2.0, 2.05]}}, "dipole_of_the_free_adsorbate_debye": 1.52, "work_function_clean_and_covered_eV": [2.49, 3.41], "d_band_centre_of_the_clean_site_from_the_fermi_level_eV": {"Ti": 1.08}, "moments_muB": {"free_adsorbate": 2.0, "clean_slab": 0.0, "slab_with_the_adsorbate": 0.0, "of_which_on_the_adsorbate_by_hirshfeld": 0.0}, "vibrations": {"about": "Harmonic and unscaled. The slab is fixed but for atoms bonded to the adsorbate (unless 6.5 or more times as heavy as their partner), so some modes are partly the slab's. The zero-point change is with all of it fixed. The adsorbed list has only modes with over 12% of their kinetic energy on the adsorbate. Modes against the surface are rough, and those under 100 cm⁻¹ aren't listed.", "free_per_cm": [3262], "adsorbed_per_cm": [3583, 942, 415, 413, 359, 359, 204, 155, 154], "change_of_zero_point_energy_on_adsorption_eV": 0.14}, "structure": {"about": "In Å, from the slab's nearest atom, with z along the outward normal.", "cell_ang": [[10.347, 0.0, 0.0], [-5.174, 8.961, 0.0], [0.0, 0.0, 27.0]], "adsorbate": ["N 0.00 0.00 1.71", "H 0.00 0.00 2.72"], "nearest_atoms_of_the_slab": ["Ti 0.00 0.00 0.00", "H 2.46 0.00 0.23", "H -1.23 2.13 0.23", "H -1.23 -2.13 0.23", "N 1.89 0.00 -0.61", "N -0.95 1.64 -0.61", "N -0.95 -1.64 -0.62", "H 1.70 2.94 0.24", "H -3.41 -0.01 0.24", "H 1.70 -2.96 0.24", "N 0.88 1.52 -3.08", "N -1.76 0.00 -3.09", "N 0.88 -1.53 -3.09"]}}, "as_the_other_functionals_relaxed_it": {"rev-vdW-DF2": {"lattice_longer_by_percent": 0.1, "bond_from_its_N_to_Ti_ang": 1.72}, "vdW-DF2": {"lattice_longer_by_percent": 2.5, "bond_from_its_N_to_Ti_ang": 1.74}, "RPBE": {"lattice_longer_by_percent": 1.2, "bond_from_its_N_to_Ti_ang": 1.72}}, "orbital_levels_from_the_vacuum_eV": {"about": "An empty level within 1.2 eV of the vacuum is left out.", "r²SCAN+rVV10": {"free_adsorbate": {"highest_filled": -8.48, "lowest_empty": -3.37}}}, "runs_below": "They are those on the slab with its adsorbate, and any that ran out of memory. The references' had like inputs, and are left out with their warnings. The first steps were stopped after six on purpose, which the DFT code can call a failure.", "run_times": ["relaxations with a learned potential, and not DFT (122 atoms): 19 s on one shared H100.", "search for poses with the learned potential PET-MAD-S 1.6.0 and D3 (122 atoms): 719 s on 16 vCPUs (AMD EPYC).", "r²SCAN+rVV10 first steps from several poses in the DFT code, 2 runs (122 atoms): 908 to 1,112 s each on 8 vCPUs (Intel Xeon).", "r²SCAN+rVV10 forces at displaced structures, for vibrations, in the DFT code (122 atoms): 1,135 s on 8 vCPUs (AMD EPYC).", "r²SCAN+rVV10 single point (122 atoms): 1,854 s on 16 vCPUs (AMD EPYC).", "rev-vdW-DF2 relaxation (122 atoms): 131 s on 8 vCPUs (AMD EPYC).", "rev-vdW-DF2 single point (122 atoms): 170 s on 8 vCPUs (Intel Xeon).", "vdW-DF2 relaxation (122 atoms): 440 s on 8 vCPUs (Intel Xeon).", "vdW-DF2 single point (122 atoms): 168 s on 8 vCPUs (AMD EPYC).", "RPBE relaxation (122 atoms): 132 s on 8 vCPUs (AMD EPYC).", "RPBE single point (122 atoms): 106 s on 8 vCPUs (AMD EPYC)."]}